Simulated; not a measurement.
{"formula": "AgCuHgSiSe4", "space_group": "I-4", "property": "point defect", "of": {"defect": "Ag vacancy"}, "method": {"name": "DD-RSH-CAM supercell at one k-point, with the atoms held where r²SCAN left them after a search in PBEsol, and corrected for its size", "program": "VASP 6.6.1, with our DFT code for the band gap and the permittivities, and pydefect 0.10.1 for the correction", "known_error": "This sort of defect wasn't checked systematically, but donors' levels deeper than 0.1 eV were 0.4 eV from measured ones on average, and anion vacancies' 0.2 eV."}, "notes": ["Those differ slightly, which adds to the error of any difference between the runs, and can by itself fail a check.", "A shallow level's depth isn't the hybrid's own, since the model takes its mass and permittivity from the study in r²SCAN.", "The remaining notes are on the crystal's structure and ground state.", "r²SCAN puts Cu's and Ag's filled d levels too high, so such a compound's gap is typically 0.6 to 1.1 eV too narrow, and can close."], "caution": "Some of these results are doubtful; see the notes after them.", "structure": {"cell": {"a": 5.864, "c": 11.209}, "sites": [["Ag", "2a", 0, 0, 0], ["Cu", "2b", 0, 0, 0.5], ["Hg", "2c", 0, 0.5, 0.25], ["Si", "2d", 0, 0.5, 0.75], ["Se", "8g", 0.2034, 0.2641, 0.6251]], "relaxed_in": "r²SCAN", "starting_structure": "a calculated one from the Open Quantum Materials Database"}, "values": {"host_band_gap_eV": 1.12, "stable_charges": [0, -1], "transition_levels": [{"charges": "0/-1", "above_valence_band_eV": 0.04, "below_conduction_band_eV": 1.09, "kind": "shallow acceptor"}]}, "ground_state": {"method": "r²SCAN", "program": "our DFT code", "energy_above_hull_meV_per_atom": 8, "magnetic_order": "none"}, "notes_on_the_results": {"notes": ["Charges from +1 to −1 were calculated, in a supercell of 48 atoms whose images lie 10.8 Å apart. There, at one mean-value k-point, away from Γ, VASP relaxed six defect structures with PBEsol, and then, with r²SCAN, the best at each charge that the defect held. A relaxation stops, often at its first step in the second functional, once it is predicted to gain under 4 meV more in the first or 8 meV in the second, and that gain is counted. One that runs out of steps may have up to 50 meV left. The size correction (after Kumagai and Oba) uses a static permittivity of 11.9 to 18.4 by axis, from our DFT code's perturbation theory with r²SCAN. That functional gives this crystal a direct gap of only 0.17 eV, so the permittivity is a rough one, from a coarse k-mesh that avoids the points of high symmetry.", "VASP then ran DD-RSH-CAM on two of the defect's structures and on the perfect cell, with the atoms held. Those are the states that were stable in r²SCAN or might become so, and the hybrid hasn't tested any other charge. The valence-band top is the perfect cell's highest level, moved by r²SCAN's step from its k-point to the true top, and the gap of 1.1 eV is DD-RSH-CAM's by our DFT code. These values leave out spin–orbit coupling, which narrows the ground state's gap by 0.04 eV. DD-RSH-CAM's share of exact exchange falls from 100% at short range to 8% at long range, which is the inverse of the crystal's electronic permittivity, and is half way between at 0.4 Å. In our tests DD-RSH-CAM gives Cu₂O its measured gap, but makes those of CuCl, CuBr and CuI 0.5 to 0.8 eV too wide.", "As the Fermi level rises through the gap, the defect's charge goes from 0 to −1. (0/−1) is shallow: no deeper state of its hole was found, and a hydrogen-like model with a calculated band mass of 0.66 free-electron masses binds it by roughly 0.036 eV. No positive state was found to be stable in the gap.", "Counting from the valence-band top, the study from r²SCAN's energies, in HSE06's gap of 0.8 eV, has (0/−1) shallow, about 0.036 eV from the valence-band top by a hydrogen-like model.", "At a charge of −1, its 4 nearest Se (at first 2.63 Å away) move about 0.2 Å inwards.", "In DD-RSH-CAM some of the charge is in a band at a charge of 0, so that state is left out.", "These further numbers aren't settled. A state at a charge of 0 isn't counted, since some of the charge is in a band. If it is counted, then by DD-RSH-CAM's own states, at 0 and −1, (0/−1) lies 0.15 eV above the valence-band top. The energy of so spread a hole depends on the cell. At its one k-point, the perfect crystal's highest filled level lies 0.10 eV below the valence-band top, and the hole gains up to 0.15 eV by exchange with itself."]}, "run_times": {"this_property": ["Our DFT code, r²SCAN DFPT permittivity and Born charges with their ground state (8 atoms, 200 k-points, 12×12×12 k-mesh for the density and further k-points of its own for the field's response): 3.5 min on 16 vCPUs (AMD EPYC).", "Our DFT code, RPA@r²SCAN dielectric matrix at one q-point with its ground state (8 atoms, 4 k-points, 804 empty bands, 150 eV screening cutoff): 19 s on 16 vCPUs (AMD EPYC).", "Our DFT code, DD-RSH-CAM single point (8 atoms, 75 k-points): 65 s on 16 vCPUs (AMD EPYC).", "Our DFT code, DD-RSH-CAM's screened stand-in single point with band energies (8 atoms, 75 k-points, bands at 2 k-points): 59 s on 16 vCPUs (AMD EPYC).", "Our DFT code, r²SCAN single point (8 atoms, 4×4×4 k-mesh): 10 s on 4 vCPUs (AMD EPYC).", "Our DFT code, HSE06 single point with band energies, 2 runs (8 atoms, 75 k-points): 58 s (bands at 2 k-points) and 87 s (bands at 3 k-points) on 16 vCPUs (AMD EPYC).", "Our DFT code, HSE06 single point (8 atoms, 75 k-points): 43 s on 16 vCPUs (AMD EPYC).", "Our DFT code, r²SCAN single point with band energies (8 atoms, 5×5×5 k-mesh, bands at 4 k-points): 13 s on 4 vCPUs (AMD EPYC).", "Our DFT code, r²SCAN DFPT permittivity and Born charges with their ground state (8 atoms, 4×4×4 k-mesh): 3.9 min on 16 vCPUs (AMD EPYC).", "Our DFT code, r²SCAN DFPT Γ-point phonons with their ground state (8 atoms, 4×4×4 k-mesh): 9.1 min on 16 vCPUs (AMD EPYC).", "pydefect, finite-size charge corrections, 6 runs: 2 to 3 s each on 4 vCPUs (AMD EPYC), summing to 13 s.", "Its runs, timed or not, include those on the perfect crystal, and the semilocal search for the defect's structures."]}}